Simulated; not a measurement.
{"formula": "Ti11Ni4Ga9", "space_group": "Cmmm", "property": "relaxed structure and formation energy", "method": {"name": "r²SCAN", "program": "dft", "known_error": "On alloys and other crystals with few anions or none in our tests, it missed measured formation enthalpies by 0.05 eV per atom and volumes by 1.5% on average. Its competing phases and elements may have used any of our builds. Put on one zero, their energies agreed within 0.13 meV per atom in nine of ten, but about one magnetic run in fifty ended in another state."}, "notes": ["A learned potential took the relaxation's first steps, and DFT finished it. No distortion of lower symmetry was looked for, except any that an order of spins or orbitals brings, so the crystal may be unstable against one.", "The hull is built from a list of measured and predicted phases of these elements, in the same method. Most of those were relaxed by a learned potential and then loosely by DFT, which in a few left the potential's cell as it was.", "In our tests the cohesive energies of 22 transition metals missed by 0.4 eV per atom on average, and a compound carries its elements' errors in proportion.", "The states at the Fermi level are averaged over about 0.1 eV.", "A label such as Ti1 counts that element's sites, in the structure's order.", "The formation energy is relative to ω-Ti (lower in r²SCAN than its usual form), ferromagnetic fcc Ni and α-Ga.", "Our list of phases has no other structure of this formula, so none was compared.", "r²SCAN can give a metal moments that are too large, or that the real one lacks, and can choose the wrong order."], "caution": "Some of these results are doubtful; see the notes after them.", "values": {"formation_energy_eV_per_atom": -0.515, "energy_above_hull_meV_per_atom": 32, "cohesive_energy_eV_per_atom": 4.5, "band_gap_eV": 0.0, "states_at_fermi_level_per_eV_per_atom": 0.47, "unenhanced_sommerfeld_coefficient_mJ_per_K2_per_mol_of_atoms": 1.12, "density_g_per_cm3": 6.49, "volume_Å3_per_atom": 14.81, "magnetic_order": "ferromagnetic", "kind_of_order_is_decided_in_this_method": false, "net_moment_μB_per_formula_unit": 4.1, "dimensions_of_bonding": 3, "is_polar": false, "nearest_neighbours_Å": {"Ti–Ni": 2.47, "Ni–Ga": 2.56, "Ti–Ga": 2.73}, "neighbours": {"Ti1": "8 Ga at 2.73 Å and 4 Ti (2 at 2.98 and 2 at 2.99 Å) [cuboctahedron]", "Ti2 and Ti4": "4 Ni at 2.47 to 2.48 Å, 6 Ga at 2.78 to 2.89 Å and 2 Ti at 2.99 Å", "Ti3": "8 Ga at 2.87 Å and 5 Ti (2 at 2.93, 1 at 2.98 and 2 at 2.99 Å)", "Ti5": "2 Ni at 2.54 Å, 6 Ga (2 at 2.73 and 4 at 2.76 Å) and 4 Ti (1 at 2.74, 1 at 2.93 and 2 at 2.99 Å) [anticuboctahedron]", "Ni": "6 Ti (2 at 2.47, 2 at 2.48 and 2 at 2.54 Å) and 3 Ga (1 at 2.56, 1 at 2.58 and 1 at 2.72 Å)", "Ga1": "4 Ni at 2.72 Å, 8 Ti (4 at 2.78 and 4 at 2.80 Å) and 2 Ga at 2.99 Å", "Ga2": "1 Ni at 2.58 Å, 3 Ga (1 at 2.58 and 2 at 2.99 Å) and 8 Ti (4 at 2.76, 2 at 2.86 and 2 at 2.87 Å) [anticuboctahedron]", "Ga3": "1 Ni at 2.56 Å, 3 Ga (1 at 2.72 and 2 at 2.99 Å) and 8 Ti (4 at 2.73, 2 at 2.87 and 2 at 2.89 Å) [anticuboctahedron]"}, "shortest_distances_of_other_pairs_Å": {"Ni–Ni": 2.99}, "lowest_mixture_of_other_formulas": [{"formula": "TiNiGa", "space_group": "P-62m", "share_of_atoms": 0.5, "formation_energy_eV_per_atom": -0.58, "structure_is_from": "the Materials Project"}, {"formula": "Ti5Ga3", "space_group": "I4/mcm", "share_of_atoms": 0.333, "formation_energy_eV_per_atom": -0.507, "structure_is_from": "the Materials Project"}, {"formula": "TiGa", "space_group": "P4/mmm", "share_of_atoms": 0.167, "formation_energy_eV_per_atom": -0.527, "structure_is_from": "the Materials Project"}], "energy_above_that_mixture_meV_per_atom": 32}, "structure": {"cell": {"a": 12.546, "b": 18.951, "c": 2.99}, "sites": [["Ti", "2a", 0, 0, 0], ["Ti", "4g", 0.3112, 0, 0], ["Ti", "4i", 0, 0.1573, 0], ["Ti", "4i", 0, 0.3763, 0], ["Ti", "8p", 0.2311, 0.1787, 0], ["Ni", "8q", 0.1542, 0.3991, 0.5], ["Ga", "2c", 0.5, 0, 0.5], ["Ga", "8q", 0.103, 0.2672, 0.5], ["Ga", "8q", 0.1467, 0.0719, 0.5]], "relaxed_in": "r²SCAN", "before_relaxation": {"source": "a calculated one from the Alexandria database", "space_group": "Cmmm", "cell": {"a": 12.585, "b": 19.014, "c": 3.031}, "sites": [["Ti", "2a", 0, 0, 0], ["Ti", "4g", 0.3101, 0, 0], ["Ti", "4i", 0, 0.158, 0], ["Ti", "4i", 0, 0.3754, 0], ["Ti", "8p", 0.2314, 0.177, 0], ["Ni", "8q", 0.1545, 0.3984, 0.5], ["Ga", "2c", 0.5, 0, 0.5], ["Ga", "8q", 0.1046, 0.266, 0.5], ["Ga", "8q", 0.145, 0.0725, 0.5]]}}, "notes_on_the_results": {"notes": ["The relaxed crystal is itself among the listed phases, one from Alexandria.", "The magnetic order is undecided, since the lowest states are too close to rank with confidence."]}, "run_times": {"relaxation_and_ground_state": ["The learned potential PET-OMat, first guess at the structure, which DFT may not use (24 atoms): 17 s on 4 vCPUs (AMD EPYC).", "r²SCAN single point, 11 runs: from 17 s (24 atoms, 108 k-points, light settings) to 6.4 min (24 atoms, 108 k-points, spin-polarised, light settings) on 4 vCPUs, summing to 21 min.", "r²SCAN single point, 2 runs (spin-polarised): 43 s (24 atoms, 240 k-points) and 2.7 min (96 atoms, 32 k-points, light settings) on 16 vCPUs (AMD EPYC).", "r²SCAN single point, 2 runs (spin-polarised): 6 s (24 atoms, 240 k-points) and 9 s (96 atoms, 60 k-points) on one H100 GPU.", "r²SCAN relaxation (24 atoms, 126 k-points, spin-polarised, 5 steps): 62 s on 16 vCPUs (Intel Xeon).", "r²SCAN relaxation (96 atoms, 39 k-points, spin-polarised, 5 steps): 11 s on one H100 GPU.", "r²SCAN relaxation (24 atoms, 126 k-points, spin-polarised, 4 steps): 5.2 min on 4 vCPUs (Intel Xeon 6975P-C).", "r²SCAN single point, 4 runs (48 atoms, spin-polarised, light settings): from 14 s to 3.2 min (both of those: 48 k-points) on one H100 GPU, summing to 6.2 min.", "r²SCAN single point, 2 runs (48 atoms, spin-polarised, light settings): 1.9 min (48 k-points) and 2.7 min (54 k-points) on 16 vCPUs (AMD EPYC).", "r²SCAN single point, 3 runs (48 atoms, spin-polarised, light settings): from 9.2 min (48 k-points) to 50 min (54 k-points) on 4 vCPUs, summing to 74 min.", "r²SCAN single point, with its SCF unconverged (48 atoms, 48 k-points, spin-polarised, light settings): 3.5 min on 16 vCPUs (AMD EPYC).", "r²SCAN single point with band energies (24 atoms, 240 k-points, bands at 129 k-points, spin-polarised): 84 s on 16 vCPUs (AMD EPYC).", "Together these used 10 vCPU-hours and 6.6 min of an H100."]}}